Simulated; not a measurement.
{"step": "Al(iPr-amd)* → Al* + iPr-amd*", "abbreviations": {"iPr-amd": "N,N'-diisopropylacetamidinate, C8H17N2"}, "face": "Co(0001)", "about": "Part of a network of reactions for the thermal atomic layer deposition of Co on itself. The slab was cut from the crystal at rev-vdW-DF2's lattice (a = 2.478, c = 4.003 Å), and is 6.0 Å thick, with its lowest 50% of atoms held. It's a magnet in rev-vdW-DF2, with up to 1.7 μB on an atom, and the learned potentials that proposed its structures take no spin. In rev-vdW-DF2's tests of this slab with Cl, CO and an adatom, a finer k-mesh than the energies' moved an energy of adsorption by up to 0.02 eV (1.2%), a wider cell (where the site was the same) by 0.01 eV (0.7%), and more held layers by 0.02 eV (0.9%), where the percentages are of those energies' mean size. r²SCAN+rVV10 makes the clean slab a stronger magnet than rev-vdW-DF2 does (1.80 μB an atom against 1.67), and can stand apart on it: counted from CH₄ and H₂, it puts a C atom 0.67 eV higher, against at most 0.13 on the pure metals without spin.", "method": "Plane-wave PAW DFT in our DFT code. rev-vdW-DF2 made the structures and vibrations, from starts that learned potentials proposed, and r²SCAN+rVV10, optB88-vdW and RPBE are single points on those structures. optB88-vdW is close kin to rev-vdW-DF2, so their agreement shows little, and RPBE has no dispersion, so it binds large fragments too weakly. A star marks what is adsorbed. Each fragment is alone in its cell on a clean face, where a film that grows is crowded and rough. Energies are electronic, with no zero-point energy unless they say so. The slab is Co100, with its lowest 50 atoms held, in a cell of 1.33 nm² by 25 Å, with a dipole correction. Its k-mesh is 2×2 shifted for structures and 2×2 shifted for energies, which are extrapolated from a Gaussian smearing of 0.2 eV. Each energy had a search for lower electronic states. rev-vdW-DF2's also tested for a magnet, and the other methods have spin only where it found one. Wavenumbers are with the slab held still, so by the reduced mass the stretch of a bond to one of its atoms is too low, by up to about half where that atom is much the lighter. Reactants and products are each at their lowest found, and apart, from runs that aren't among those timed here. Atoms count as bonded within 1.22 times the sum of their covalent radii plus 0.1 Å, and hollows of different stacking aren't told apart.", "search": "The learned potential PET-MAD began 32 scans, and refined the lowest. Another learned potential climbed from 32 copies of the lowest tops. DFT tried 3 of the lowest paths, and a lower one may exist. Moves between sites and conformers are taken to be faster than the step. One calculator jumped between all these structures, which is the likely cause of any warning on its trajectory's energy.", "known_errors": ["Against 15 barriers of small molecules on Ru, Rh, Ir and NiAl, derived from measurements (three are those of functionals that match molecular beams, one of them RPBE), the mean absolute error was 0.41 eV (46% of the mean size) in rev-vdW-DF2, 0.50 (55%) in r²SCAN+rVV10, 0.35 (39%) in optB88-vdW and 0.16 (18%) in RPBE. On average rev-vdW-DF2 put the 7 from the gas 0.56 eV (77%) too low, the 5 splittings on the surface 0.29 eV (31%) too low and the 3 recombinations 0.28 eV (22%) too high. In rev-vdW-DF2, 29 differences between them of over 0.2 eV (0.87 on average) were 58% off, and 86% had the right sign. So rev-vdW-DF2 missed our pass mark (0.2 eV and 25%, with differences under 50% off and 85% right in sign). RPBE met it. Trends between faces are barely tested. No measured case had a halogen, a precursor or a large ligand, or was on Mo or a silicide.", "In all 26 whole reactions that were checked against tabulated enthalpies (of metal halides, carbonyls and RuO₄), all four methods put the way from the gaseous precursor to the film too far uphill, by a mean 1.6 to 1.9 eV a molecule (47% to 57% of the mean size). Their spread doesn't show this error, and how it's shared among the steps is unknown.", "A random 162 steps were searched again on PET-MAD alone, about three times as hard and from another seed. In rev-vdW-DF2 its top was over 0.1 eV lower (about 14% of a typical barrier) in 24, and that much higher in 11. Only 10 of the lower ones were converged saddles that lead to the products, and those were at most 0.5 eV lower.", "As a test of the program alone, VASP made r²SCAN+rVV10 single points on the same structures for 1099 steps of smaller fragments without spin. Its barriers differed from our DFT code's by a mean 0.004 eV (0.6% of their mean size), and by at most 0.03."], "outcome": "The top is a saddle that was converged on DFT's forces, with a negative curvature along its mode. DFT relaxations from its two sides gave the structures before and after it. Those could stop at 0.05 eV/Å, so either may be a shelf and no true minimum. It's the highest point of a path of several stages, not all of which DFT followed.", "top_above_the_reactants_eV": {"rev-vdW-DF2": 1.47, "r²SCAN+rVV10": 1.69, "optB88-vdW": 1.52, "RPBE": 2.67, "range": "1.20 eV, 65% of their mean size (0.22 eV without RPBE)"}, "reaction_energy_eV": {"rev-vdW-DF2": 1.08, "r²SCAN+rVV10": 1.16, "optB88-vdW": 1.17, "RPBE": 2.27, "range": "1.19 eV, 84% of their mean size (0.09 eV without RPBE)", "signs": "agree"}, "rates": {"about": "By transition-state theory, at kT/h over the highest in free energy of the top and the two sides, with no tunnelling, diffusion or count of equivalent paths. Where two fragments meet, a constant is per site, and is to be multiplied by both coverages. The adsorbate's atoms vibrate harmonically on a rigid slab, with imaginary modes and those under 50 cm⁻¹ raised to that, which understates the entropy of what is loosely bound.", "°C": [200, 300, 400], "forward": {"rev-vdW-DF2_zero_point_change_to_the_top_eV": -0.06, "rev-vdW-DF2_prefactor_over_the_top_at_300_°C_per_s": "8.5e+10", "log10_rate_constant_per_s": {"rev-vdW-DF2": [-4.1, -1.5, 0.4], "r²SCAN+rVV10": [-6.4, -3.4, -1.3], "optB88-vdW": [-4.6, -1.9, 0.0], "RPBE": [-16.9, -12.1, -8.7], "range": [12.8, 10.6, 9.1], "range_without_RPBE": [2.3, 1.9, 1.7]}}, "backward": {"rev-vdW-DF2_zero_point_change_to_the_top_eV": -0.02, "rev-vdW-DF2_prefactor_over_the_top_at_300_°C_per_s": "2.0e+12", "log10_rate_constant_per_s": {"rev-vdW-DF2": [8.5, 9.1, 9.6], "r²SCAN+rVV10": [6.9, 7.9, 8.5], "optB88-vdW": [8.8, 9.4, 9.8], "RPBE": [8.2, 8.9, 9.4], "range": [1.9, 1.5, 1.3], "range_without_RPBE": [1.9, 1.5, 1.3]}}}, "in_rev-vdW-DF2": {"apart": {"Al(iPr-amd)*": "Al to 3 Co", "Al*": "Al to 3 Co", "iPr-amd*": "N to 2 Co; H to 1 Co; N to 1 Co"}, "along_the_path": {"before": {"eV_against_the_top_on_the_structures_mesh": -0.68, "parting_Al1–N7_Å": 1.84, "bonded": "Al to 4 Co; N to 1 Co"}, "top": {"eV_against_the_top_on_the_structures_mesh": 0.0, "parting_Al1–N7_Å": 2.83, "bonded": "Al to 3 Co; N to 1 Co (×2)"}, "after": {"eV_against_the_top_on_the_structures_mesh": -0.03, "parting_Al1–N7_Å": 3.4, "bonded": "Al to 3 Co; N to 1 Co (×2)"}}, "at_the_top": {"bonds_to_the_slab_Å": {"Al1–Co(s)": [2.37, 2.39, 2.49], "N7–Co(s)": [2.03], "N18–Co(s)": [1.97]}, "own_bonds_Å": {"C2–C6": 1.52, "C6–N7": 1.36, "N7–C8": 1.49, "C8–C10": 1.52, "C8–C14": 1.53, "C6–N18": 1.33, "N18–C19": 1.49, "C19–C21": 1.53, "C19–C25": 1.53}, "bader_charge_e": 0.35, "bader_charges_e": {"Al1": 0.87, "C2": 0.02, "C6": 0.96, "N7": -1.09, "C8": 0.34, "C10": -0.0, "C14": 0.01, "N18": -1.1, "C19": 0.33, "C21": 0.02, "C25": 0.02}, "work_function_eV": {"clean": 5.22, "with_it": 3.85}, "d_band_centre_of_the_bonded_atoms_when_clean_eV": -1.39, "moment_of_the_cell_μB": {"clean": 165.6, "with_it": 164.28}, "largest_move_of_a_slab_atom_Å": 0.28, "wavenumbers_cm-1": "78i 60 64 75 84 102 114 128 151 157 165 169 176 212 225 243 255 287 333 340 351 390 414 437 467 493 497 573 678 767 799 861 868 887 898 926 928 983 1001 1013 1068 1102 1111 1114 1148 1157 1217 1272 1278 1305 1314 1336 1347 1349 1354 1369 1386 1403 1410 1414 1422 1427 1432 1442 1443 1466 1471 2649 2700 2825 2926 2928 2948 2952 2959 2976 2988 2989 3002 3005 3010 3016 3019 3150", "structure_Å": "Al1 0.00 0.00 1.89; C2 3.20 0.13 4.39; H3 3.61 -0.82 4.73; H4 2.19 0.23 4.82; H5 3.83 0.93 4.79; C6 3.12 0.19 2.87; N7 2.51 1.26 2.29; C8 2.33 2.45 3.18; H9 2.13 2.08 4.20; C10 1.13 3.32 2.85; H11 1.30 3.92 1.93; H12 0.20 2.75 2.75; H13 1.00 4.07 3.65; C14 3.61 3.28 3.23; H15 4.50 2.67 3.46; H16 3.53 4.08 3.98; H17 3.80 3.77 2.25; N18 3.59 -0.80 2.12; C19 4.21 -2.01 2.72; H20 4.51 -2.62 1.83; C21 3.22 -2.94 3.44; H22 3.71 -3.91 3.61; H23 2.86 -2.56 4.41; H24 2.35 -3.12 2.80; C25 5.54 -1.76 3.44; H26 6.07 -2.73 3.54; H27 6.18 -1.10 2.82; H28 5.45 -1.32 4.44; Co(s) 1.08 -0.83 -0.05; Co(s) -0.19 1.40 -0.04; Co(s) -1.42 -0.79 0.01; Co(s) 2.30 1.37 0.28; Co(s) 3.56 -0.79 0.15"}}, "notes": ["Whatever has over nine atoms other than H is in a wider cell than the rest. Each energy is taken against its own cell's clean slab."], "run_times": ["a search for a fragment's poses with the learned potential PET-MAD (128 atoms): 1,642 s on 16 vCPUs (Intel Xeon).", "a search for a step's saddles with the learned potential PET-MAD (128 atoms): 3,365 s on 16 vCPUs (Intel Xeon).", "rev-vdW-DF2 search for a saddle and its ends in our DFT code, with the learned potential PET-MAD choosing the steps (128 atoms): 11,204 s on 16 vCPUs (Intel Xeon).", "rev-vdW-DF2 relaxation of a slab in our DFT code (100 atoms): 225 s on 16 vCPUs (AMD EPYC).", "rev-vdW-DF2 single point on a slab in our DFT code, with a search for lower electronic states, 3 runs (100 to 128 atoms): 391 to 685 s each on 16 vCPUs (AMD EPYC, Intel Xeon).", "r²SCAN+rVV10 single point on a slab in our DFT code, with a search for lower electronic states, 2 runs (100 to 128 atoms): 836 to 1,083 s each on 16 vCPUs (AMD EPYC, Intel Xeon).", "optB88-vdW single point on a slab in our DFT code, with a search for lower electronic states, 2 runs (100 to 128 atoms): 289 to 303 s each on 16 vCPUs (AMD EPYC).", "RPBE single point on a slab in our DFT code, with a search for lower electronic states, 2 runs (100 to 128 atoms): 297 to 474 s each on 16 vCPUs (AMD EPYC).", "searches for saddles and their ends with a learned potential, and not DFT (128 atoms): 21 s on one shared H100.", "rev-vdW-DF2 force constants of an adsorbate by finite differences in our DFT code, 5 runs (128 atoms): 2,369 to 3,275 s each on 16 vCPUs (AMD EPYC, Intel Xeon)."]}